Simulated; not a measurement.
{"material": "Y(0001) on TiB(210) (FeB structure)", "family": "metal films on borides", "design": {"metal": "Y(0001)", "substrate": "TiB(210)"}, "interface": "Y(0001) on TiB(210) (FeB structure)", "metal_structure": "hcp", "model": "A clean film on a clean face, at 0 K. It is strained to a common cell with at least six of its atoms to a layer, and never to a smaller one or a multiple of that, even where the two lattices match, so it usually meets the face at many different sites. The work of adhesion is the work to part them, or twice the metal's surface energy if that is less. The contact angle follows from it by the Young–Dupré equation.", "method": "r²SCAN+rVV10 with PAW at 450 eV, in the DFT code. The learned potential PET-MAD searched for the face's reconstruction and the film's placing, and DFT relaxed the lowest that it found, with the ceramic's lower half held and the film's outer layers rigid. There is no dipole correction. Each material's crystal and surface energy, and an insulator's band edges, were calculated once beforehand, and aren't among this design's timed runs.", "check_against_measurements": {"summary": "The work of adhesion was compared with published wetting, mostly read at second hand (Samsonov 1973, Passerone 2006 and 2007, and others). Nearly all is of liquid drops, whose works were divided by 0.78, the median ratio of the liquids' measured tensions to the calculated surface energies. On 18 pairs, changes were 1.21 J/m² off, against 1.36 for predicting none. All 18 were calculated to wet fully, though 13 were measured at over 90°, perhaps on oxidised faces. Each value is then twice the metal's surface energy, whatever the substrate. With one disputed pair, Cu on TiB₂, the method is no better than predicting no change. The height is unchecked. Those pairs are all on TiB₂, ZrB₂ and HfB₂, so the other borides are unchecked, as are films of Sb, Bi and compounds.", "properties": {"work of adhesion": {"bar": "missed, with an error in a change of 1.21 J/m² where at most 0.45 was allowed, and 55% of signs right where 80% were needed", "least_change_taken_as_resolved": "1.3 J/m²"}}}, "work_of_adhesion_J_per_m2": 2.42, "work_to_part_J_per_m2": 3.04, "work_to_part_before_sides_relax_J_per_m2": 3.29, "work_to_part_by_PET_MAD_J_per_m2": 2.7, "given_back_as_sides_relax_J_per_m2": {"film": 0.15, "ceramic": 0.09}, "contact_angle_degrees": 0, "metal_surface_energy_J_per_m2": 1.21, "ceramic_surface_energy_mean_of_both_faces_J_per_m2": 3.15, "first_layer_above_highest_ceramic_atom_angstrom": 2.13, "first_layer_to_nearest_ceramic_atom": {"Y–B": {"least_angstrom": 2.44, "mean_angstrom": 2.71, "film_atoms": 10, "film_atoms_near_the_least": 7, "near_means_within_angstrom": 0.35}, "Y–Ti": {"least_angstrom": 2.85, "mean_angstrom": 3.08, "film_atoms": 10, "film_atoms_near_the_least": 7, "near_means_within_angstrom": 0.35}}, "in_the_top_angstrom_of_a_cell_of_the_bare_face": "4 B and 4 Ti", "area_angstrom2": 117.6, "film_principal_strains": [0.0392, -0.0283], "angle_as_laid_between_film_shortest_in_plane_bond_and_face_shortest_repeat_degrees": 13.3, "k_mesh": [3, 2, 1], "crystals": ["TiB is indexed in Pnma, with a = 6.091 Å, b = 3.044 Å, c = 4.550 Å, as DFT relaxed it. It started from the Crystallography Open Database's entry 9008946, which PET-MAD relaxed first."], "structure_relaxed_by_PET_MAD": {"cell_angstrom": [[-8.612, 4.55, 0.0], [-8.612, -9.1, 0.0], [0.0, 0.0, 29.005]], "elements": ["B", "B", "B", "B", "B", "B", "Ti", "Ti", "Ti", "Ti", "Ti", "Ti", "Ti", "Ti", "Ti", "Ti", "Ti", "Ti", "B", "B", "B", "B", "B", "B", "B", "B", "B", "B", "B", "B", "Ti", "Ti", "Ti", "Ti", "Ti", "Ti", "Ti", "Ti", "Ti", "Ti", "Ti", "Ti", "B", "B", "B", "B", "B", "B", "B", "B", "B", "B", "B", "B", "Ti", "Ti", "Ti", "Ti", "Ti", "Ti", "Ti", "Ti", "Ti", "Ti", "Ti", "Ti", "B", "B", "B", "B", "B", "B", "B", "B", "B", "B", "B", "B", "Ti", "Ti", "Ti", "Ti", "Ti", "Ti", "Ti", "Ti", "Ti", "Ti", "Ti", "Ti", "B", "B", "B", "B", "B", "B", "Y", "Y", "Y", "Y", "Y", "Y", "Y", "Y", "Y", "Y", "Y", "Y", "Y", "Y", "Y", "Y", "Y", "Y", "Y", "Y", "Y", "Y", "Y", "Y", "Y", "Y", "Y", "Y", "Y", "Y", "Y", "Y", "Y", "Y", "Y", "Y", "Y", "Y", "Y", "Y"], "positions_angstrom": [[-11.131, -2.766, 5.5], [-11.131, -7.316, 5.5], [-11.131, 1.784, 5.5], [-15.437, -4.058, 5.5], [-6.825, 0.492, 5.5], [-6.825, -4.058, 5.5], [-13.141, -3.98, 5.612], [-4.529, 0.57, 5.612], [-4.529, -3.98, 5.612], [-8.835, -2.845, 5.612], [-8.835, -7.394, 5.612], [-8.835, 1.705, 5.612], [-10.568, -0.565, 6.034], [-10.568, -5.115, 6.034], [-1.956, -0.565, 6.034], [-6.262, -6.26, 6.034], [-6.262, 2.84, 6.034], [-6.262, -1.71, 6.034], [-12.479, -1.845, 6.2], [-12.479, -6.395, 6.2], [-3.867, -1.845, 6.2], [-8.173, -4.98, 6.2], [-8.173, 4.12, 6.2], [-8.173, -0.43, 6.2], [-13.329, -2.724, 7.527], [-4.717, 1.826, 7.527], [-4.717, -2.724, 7.527], [-9.023, -4.101, 7.527], [-9.023, -8.651, 7.527], [-9.023, 0.449, 7.527], [-15.293, -3.989, 7.739], [-6.681, 0.561, 7.739], [-6.681, -3.989, 7.739], [-10.987, -2.836, 7.739], [-10.987, -7.386, 7.739], [-10.987, 1.714, 7.739], [-12.69, -0.557, 8.168], [-12.69, -5.107, 8.168], [-4.078, -0.557, 8.168], [-8.384, -6.268, 8.168], [-8.384, 2.832, 8.168], [-8.384, -1.718, 8.168], [-10.354, -0.454, 8.35], [-10.354, -5.004, 8.35], [-1.742, -0.454, 8.35], [-6.048, -6.37, 8.35], [-6.048, 2.729, 8.35], [-6.048, -1.82, 8.35], [-15.462, -2.734, 9.704], [-6.852, 1.813, 9.72], [-6.852, -2.724, 9.7], [-11.162, -4.097, 9.686], [-2.554, 0.458, 9.684], [-11.16, 0.449, 9.713], [-8.818, -3.998, 9.884], [-8.827, -8.541, 9.89], [-8.824, 0.549, 9.911], [-13.125, -2.818, 9.904], [-4.525, 1.714, 9.887], [-4.521, -2.841, 9.885], [-6.216, -5.11, 10.346], [-14.831, -5.11, 10.317], [-6.218, -0.554, 10.354], [-10.519, -1.716, 10.355], [-10.534, -6.272, 10.298], [-1.925, -1.727, 10.256], [-12.483, -0.456, 10.557], [-12.493, -5.005, 10.503], [-3.884, -0.441, 10.502], [-8.188, -6.379, 10.516], [-8.171, 2.72, 10.533], [-8.183, -1.822, 10.527], [-13.285, -4.102, 11.933], [-4.69, 0.449, 11.915], [-4.714, -4.087, 11.915], [-8.981, -2.756, 11.897], [-9.051, -7.266, 11.903], [-9.028, 1.86, 11.902], [-10.924, -4.015, 11.946], [-2.345, 0.548, 11.993], [-10.968, 0.576, 12.069], [-15.279, -2.837, 12.013], [-6.653, 1.722, 12.105], [-6.651, -2.811, 12.004], [-8.342, -5.155, 12.394], [-8.358, 4.04, 12.424], [-8.417, -0.572, 12.438], [-12.675, -1.722, 12.481], [-12.695, -6.29, 12.393], [-4.029, -1.71, 12.367], [-10.317, -1.888, 12.672], [-10.406, -6.28, 12.56], [-1.754, -1.716, 12.423], [-6.034, -5.03, 12.681], [-14.646, -5.029, 12.566], [-6.026, -0.49, 12.68], [-11.818, -4.528, 14.768], [-15.144, -5.594, 14.997], [-15.925, -9.292, 15.118], [-17.97, -2.829, 14.649], [-18.617, -6.639, 14.813], [-19.474, -10.108, 15.073], [-21.422, -3.941, 14.601], [-22.116, -7.932, 14.632], [-14.656, -1.975, 14.978], [-25.782, -7.886, 14.587], [-12.396, -2.703, 17.765], [-15.812, -3.612, 17.854], [-16.6, -7.278, 17.86], [-18.31, -0.798, 17.696], [-19.171, -4.492, 17.779], [-20.077, -8.144, 17.852], [-13.106, -6.377, 17.744], [-22.563, -5.464, 17.804], [-23.53, -8.999, 17.801], [-17.497, -10.896, 17.858], [-11.744, -4.755, 20.663], [-15.188, -5.665, 20.663], [-16.05, -9.305, 20.663], [-17.772, -2.935, 20.663], [-18.633, -6.575, 20.663], [-19.495, -10.215, 20.663], [-21.217, -3.845, 20.663], [-22.078, -7.485, 20.663], [-14.327, -2.025, 20.663], [-25.523, -8.395, 20.663], [-12.318, -2.632, 23.505], [-15.763, -3.542, 23.505], [-16.624, -7.182, 23.505], [-18.346, -0.812, 23.505], [-19.208, -4.452, 23.505], [-20.069, -8.092, 23.505], [-13.179, -6.272, 23.505], [-22.652, -5.362, 23.505], [-23.514, -9.001, 23.505], [-17.485, -10.821, 23.505]]}, "structure_relaxed_by_DFT": {"cell_angstrom": [[-8.612, 4.55, 0.0], [-8.612, -9.1, 0.0], [0.0, 0.0, 29.005]], "elements": ["B", "B", "B", "B", "B", "B", "Ti", "Ti", "Ti", "Ti", "Ti", "Ti", "Ti", "Ti", "Ti", "Ti", "Ti", "Ti", "B", "B", "B", "B", "B", "B", "B", "B", "B", "B", "B", "B", "Ti", "Ti", "Ti", "Ti", "Ti", "Ti", "Ti", "Ti", "Ti", "Ti", "Ti", "Ti", "B", "B", "B", "B", "B", "B", "B", "B", "B", "B", "B", "B", "Ti", "Ti", "Ti", "Ti", "Ti", "Ti", "Ti", "Ti", "Ti", "Ti", "Ti", "Ti", "B", "B", "B", "B", "B", "B", "B", "B", "B", "B", "B", "B", "Ti", "Ti", "Ti", "Ti", "Ti", "Ti", "Ti", "Ti", "Ti", "Ti", "Ti", "Ti", "B", "B", "B", "B", "B", "B", "Y", "Y", "Y", "Y", "Y", "Y", "Y", "Y", "Y", "Y", "Y", "Y", "Y", "Y", "Y", "Y", "Y", "Y", "Y", "Y", "Y", "Y", "Y", "Y", "Y", "Y", "Y", "Y", "Y", "Y", "Y", "Y", "Y", "Y", "Y", "Y", "Y", "Y", "Y", "Y"], "positions_angstrom": [[-11.131, -2.766, 5.5], [-11.131, -7.316, 5.5], [-11.131, 1.784, 5.5], [-15.437, -4.058, 5.5], [-6.825, 0.492, 5.5], [-6.825, -4.058, 5.5], [-13.141, -3.98, 5.612], [-4.529, 0.57, 5.612], [-4.529, -3.98, 5.612], [-8.835, -2.845, 5.612], [-8.835, -7.394, 5.612], [-8.835, 1.705, 5.612], [-10.568, -0.565, 6.034], [-10.568, -5.115, 6.034], [-1.956, -0.565, 6.034], [-6.262, -6.26, 6.034], [-6.262, 2.84, 6.034], [-6.262, -1.71, 6.034], [-12.479, -1.845, 6.2], [-12.479, -6.395, 6.2], [-3.867, -1.845, 6.2], [-8.173, -4.98, 6.2], [-8.173, 4.12, 6.2], [-8.173, -0.43, 6.2], [-13.329, -2.724, 7.527], [-4.717, 1.826, 7.527], [-4.717, -2.724, 7.527], [-9.023, -4.101, 7.527], [-9.023, -8.651, 7.527], [-9.023, 0.449, 7.527], [-15.293, -3.989, 7.739], [-6.681, 0.561, 7.739], [-6.681, -3.989, 7.739], [-10.987, -2.836, 7.739], [-10.987, -7.386, 7.739], [-10.987, 1.714, 7.739], [-12.69, -0.557, 8.168], [-12.69, -5.107, 8.168], [-4.078, -0.557, 8.168], [-8.384, -6.268, 8.168], [-8.384, 2.832, 8.168], [-8.384, -1.718, 8.168], [-10.354, -0.454, 8.35], [-10.354, -5.004, 8.35], [-1.742, -0.454, 8.35], [-6.048, -6.37, 8.35], [-6.048, 2.729, 8.35], [-6.048, -1.82, 8.35], [-15.478, -2.728, 9.701], [-6.869, 1.824, 9.717], [-6.866, -2.726, 9.695], [-11.175, -4.102, 9.678], [-2.568, 0.451, 9.676], [-11.176, 0.447, 9.705], [-8.852, -3.993, 9.886], [-8.853, -8.536, 9.894], [-8.853, 0.558, 9.926], [-13.158, -2.833, 9.918], [-4.558, 1.709, 9.884], [-4.546, -2.842, 9.882], [-6.243, -5.106, 10.362], [-14.846, -5.101, 10.339], [-6.248, -0.55, 10.372], [-10.541, -1.723, 10.357], [-10.563, -6.279, 10.292], [-1.944, -1.725, 10.261], [-12.505, -0.446, 10.548], [-12.513, -4.996, 10.489], [-3.905, -0.448, 10.494], [-8.209, -6.382, 10.515], [-8.194, 2.731, 10.537], [-8.198, -1.836, 10.525], [-13.283, -4.115, 11.934], [-4.699, 0.442, 11.917], [-4.725, -4.086, 11.92], [-8.992, -2.748, 11.9], [-9.064, -7.263, 11.897], [-9.05, 1.871, 11.904], [-10.946, -4.01, 11.925], [-2.36, 0.55, 11.944], [-10.955, 0.567, 12.032], [-15.282, -2.832, 12.014], [-6.677, 1.729, 12.071], [-6.663, -2.816, 11.991], [-8.348, -5.142, 12.388], [-8.359, 4.034, 12.43], [-8.399, -0.553, 12.409], [-12.665, -1.722, 12.46], [-12.694, -6.299, 12.363], [-4.029, -1.723, 12.366], [-10.338, -1.872, 12.638], [-10.436, -6.285, 12.543], [-1.796, -1.707, 12.421], [-6.059, -5.028, 12.664], [-14.644, -5.032, 12.598], [-6.04, -0.492, 12.67], [-11.892, -4.577, 14.659], [-15.2, -5.637, 15.039], [-15.966, -9.303, 15.082], [-17.959, -2.806, 14.615], [-18.566, -6.712, 14.774], [-19.541, -10.138, 15.04], [-21.374, -3.946, 14.587], [-22.177, -7.898, 14.634], [-14.701, -1.982, 14.941], [-25.783, -7.903, 14.597], [-12.417, -2.752, 17.677], [-15.828, -3.635, 17.822], [-16.622, -7.323, 17.83], [-18.314, -0.828, 17.624], [-19.169, -4.514, 17.68], [-20.097, -8.157, 17.776], [-13.099, -6.401, 17.671], [-22.566, -5.478, 17.75], [-23.54, -9.021, 17.768], [-17.491, -10.914, 17.792], [-11.749, -4.744, 20.574], [-15.194, -5.654, 20.574], [-16.055, -9.294, 20.574], [-17.778, -2.924, 20.574], [-18.639, -6.564, 20.574], [-19.5, -10.204, 20.574], [-21.223, -3.834, 20.574], [-22.084, -7.474, 20.574], [-14.333, -2.014, 20.574], [-25.529, -8.384, 20.574], [-12.323, -2.621, 23.416], [-15.768, -3.531, 23.416], [-16.629, -7.171, 23.416], [-18.352, -0.801, 23.416], [-19.213, -4.441, 23.416], [-20.074, -8.081, 23.416], [-13.184, -6.261, 23.416], [-22.658, -5.351, 23.416], [-23.519, -8.991, 23.416], [-17.491, -10.811, 23.416]]}, "work_of_adhesion_is_capped": "The calculated work to part is larger than the metal's own work of cohesion, so the work of adhesion is the latter. The work to part is the interface's, and a margin of under about 0.1 J/m² doesn't settle which would break first.", "run_times": ["search of a film's placings with PET-MAD (136 atoms): 67 s on 16 vCPUs (AMD EPYC).", "r²SCAN+rVV10 relaxation of a slab, 5 runs (40 to 136 atoms): 46 to 428 s each on 16 vCPUs (Intel Xeon)."]}